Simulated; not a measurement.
{"formula": "Mg2CoF6", "space_group": "R3", "property": "dielectric response", "method": {"name": "r²SCAN+U (U = 2.3 eV on Co) finite displacements for the vibrations and the Born charges, by forces and Berry phases, and HSE06 perturbation theory for the electronic permittivity, at 0 K, in its magnetic order", "program": "dft", "known_error": "In our tests of this method on magnetic insulators in which HSE06 gave a value, most of them with a U, the electronic permittivity was typically 5% from the measured one (12 crystals, whose mean errors reached 10%), and the static one typically 7% (15, many measured at room temperature, whose mean errors reached 21%)."}, "notes": ["Perturbation theory here doesn't take r²SCAN with spin, so the electronic permittivity is HSE06's, on the same structure.", "The indices and the reflectance, at normal incidence, hold well below the gap and above the vibrations, and the polarisability is by Clausius and Mossotti's relation. A single permittivity is a mean over directions, and the single index and the reflectance follow from the mean electronic permittivity. The principal indices are listed lowest first, and the birefringence is their spread.", "Tensors have x along a and y in the plane of a and b, and a Born tensor is that of the atom at its site's listed position, with a row for each direction of the field. An element's sites are numbered in the structure's order.", "The listed frequencies are harmonic, at Γ and transverse, with each degenerate set given once. Stability away from Γ wasn't calculated.", "The static permittivity is for a cell that keeps its shape, so it leaves out any part from a piezoelectric strain.", "The remaining notes are on the crystal's structure and ground state.", "In our tests on five chlorides and bromides, the gap in r²SCAN with a U was up to 1.5 eV too narrow. We have tested no fluoride, whose gap may be several eV too narrow.", "r²SCAN+U can choose the wrong magnetic order, or give one to a crystal that really has none."], "caution": "The crystal's structure or ground state is in some doubt; see the notes after the results.", "structure": {"cell": {"a": 5.173, "c": 13.943}, "sites": [["Mg", "3a", 0, 0, 0], ["Mg", "3a", 0, 0, 0.198], ["Co", "3a", 0, 0, 0.5049], ["F", "9b", 0.0115, 0.3399, 0.5916], ["F", "9b", 0.0308, 0.6286, 0.7666]], "relaxed_in": "r²SCAN+U (U = 2.3 eV on Co)", "starting_structure": "a calculated one from the Alexandria database"}, "values": {"static_permittivity": 4.78, "electronic_permittivity": 1.99, "ionic_permittivity": 2.79, "refractive_index": 1.41, "principal_refractive_indices": [1.4, 1.419, 1.419], "birefringence": 0.019, "reflectance_below_the_gap": 0.029, "electronic_polarisability_Å3_per_formula_unit": 6.4, "static_permittivity_tensor": [[4.67, 0, 0], [0, 4.67, 0], [0, 0, 5.02]], "electronic_permittivity_tensor": [[2.01, 0, 0], [0, 2.01, 0], [0, 0, 1.96]], "born_charges_e": [{"site": "Mg1", "mean": 2.1, "tensor": [[2.01, -0.1, 0], [0.1, 2.01, 0], [0, 0, 2.27]]}, {"site": "Mg2", "mean": 1.95, "tensor": [[2.04, -0.03, 0], [0.03, 2.04, 0], [0, 0, 1.77]]}, {"site": "Co", "mean": 2.09, "tensor": [[2.17, 0.04, 0], [-0.04, 2.17, 0], [0, 0, 1.94]]}, {"site": "F1", "mean": -1.03, "tensor": [[-1.03, 0.08, -0.03], [0.06, -1.09, -0.27], [-0.04, -0.31, -0.96]]}, {"site": "F2", "mean": -1.02, "tensor": [[-1.14, -0.24, 0.17], [-0.29, -0.89, 0.14], [0.15, 0.15, -1.04]]}], "infrared_active_frequencies_cm-1": [160, 171, 229, 236, 250, 270, 283, 304, 329, 372, 374, 417, 449, 463, 476, 510], "permittivity_that_each_adds": [0.18, 0.05, 0.04, 0.35, 0.21, 0.12, 0.1, 0.14, 0.11, 0.03, 0.31, 0.75, 0.07, 0.11, 0.24, 0.0], "other_optical_frequencies_cm-1": [], "highest_polar_longitudinal_frequency_cm-1": 595}, "ground_state": {"method": "r²SCAN+U", "program": "dft", "energy_above_hull_meV_per_atom": 85, "magnetic_order": "ferromagnetic", "kind_of_order_is_decided_in_this_method": false}, "notes_on_the_results": {"notes": ["Of the 2.79 that the ions add to the mean permittivity, 0.75 comes from the vibration at 417 cm⁻¹ (kinetic energy 63% F and 30% Mg), 0.35 from that at 236 cm⁻¹ (58% F and 34% Co) and 0.31 from that at 374 cm⁻¹ (60% F and 40% Mg). The lowest vibration that adds 0.1 or more is at 160 cm⁻¹ (48% Co and 43% F), and adds 0.18. The polar vibrations' mean frequency, weighted by what each adds and taken over inverse squares, is 291 cm⁻¹.", "The lowest optical vibration's kinetic energy is 48% Co and 43% F, and the highest one's 97% F.", "For comparison, the crystal was relaxed again and calculated wholly in PBEsol, with a U of 3.32 eV on Co. Its volume there is 1.0% larger. Its gap on the k-mesh is then 3.47 eV. That gives a mean electronic permittivity of 2.16 and a static one of 5.16, with the lowest vibration at 158 cm⁻¹. That relaxation, and any run in PBEsol with phonons or Berry phases, count in this record's times, but not in its values.", "The remaining notes are on the crystal's structure and ground state.", "The magnetic order is undecided, since the lowest states are too close to rank with confidence."]}, "run_times": {"this_property": ["r²SCAN+U finite-difference Γ-point phonons with their ground state (9 atoms, 98 k-points, spin-polarised): 2.1 min on 16 vCPUs (Intel Xeon).", "r²SCAN+U single point with Berry-phase polarisation, 19 runs (9 atoms, 5×5×5 k-mesh, spin-polarised): 7 to 21 s each on 4 vCPUs (AMD EPYC), summing to 5.0 min.", "HSE06 single point (9 atoms, 3×3×3 k-mesh, spin-polarised): 14 s on 16 vCPUs (AMD EPYC).", "HSE06 DFPT permittivity and Born charges with their ground state (9 atoms, 3×3×3 k-mesh, further k-points of its own for the field's response, spin-polarised): 84 s on 16 vCPUs (Intel Xeon).", "PBEsol+U single point, 5 runs (9 atoms, spin-polarised): from 5 s (4×4×4 k-mesh, light settings) to 21 s (7×7×7 k-mesh) on 4 vCPUs (Intel Xeon), summing to 65 s.", "PBEsol+U search for the lowest filling of the orbitals, 2 runs (9 atoms, spin-polarised, light settings): 7 s (25 k-points) and 13 s (3×3×3 k-mesh) on 4 vCPUs (Intel Xeon).", "PBEsol+U relaxation (9 atoms, 98 k-points, spin-polarised, 6 steps): 26 s on 4 vCPUs (Intel Xeon).", "PBEsol+U single point with band energies, 2 runs (9 atoms, 7×7×7 k-mesh, spin-polarised): 28 s (bands at 33 k-points) and 34 s (bands at 93 k-points) on 4 vCPUs (Intel Xeon).", "PBEsol+U DFPT Γ-point phonons, permittivity and Born charges with their ground state (9 atoms, 98 k-points, spin-polarised): 2.1 min on 16 vCPUs (Intel Xeon).", "Together these used 2.1 vCPU-hours."]}}